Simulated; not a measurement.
{"formula": "ScSbSe3", "space_group": "P2_1/m", "property": "point defect", "of": {"defect": "Sc on Sb's site"}, "method": {"name": "DD-RSH-CAM supercell at one k-point, with the atoms held where r²SCAN+rVV10 left them after a search in PBEsol, and corrected for its size", "program": "VASP 6.6.1, with our DFT code for the band gap and the permittivities, and pydefect 0.10.1 for the correction", "known_error": "This sort of defect wasn't checked systematically, but donors' levels deeper than 0.1 eV were 0.4 eV from measured ones on average, and anion vacancies' 0.2 eV."}, "notes": ["Charges from +2 to −2 were calculated, in a supercell of 50 atoms whose images lie 10.5 Å apart. There, at one mean-value k-point, away from Γ, VASP relaxed 17 defect structures with PBEsol, and then, with r²SCAN+rVV10, the best at each charge that the defect held. A relaxation stops, often at its first step in the second functional, once it is predicted to gain under 4 meV more in the first or 8 meV in the second, and that gain is counted. One that runs out of steps may have up to 50 meV left. The size correction (after Kumagai and Oba) uses a static permittivity of 8 to 26 by axis.", "Where Sc has a partly filled d or f shell, its levels are less sure, since its structures and spins come from semilocal functionals, and a hybrid too can misplace such a shell.", "An electron that might trap itself beside it wasn't sought. Only the nearest neighbours are listed, so longer bonds may be left out.", "The remaining notes are on the crystal's structure and ground state.", "Without spin–orbit coupling, a narrow gap in r²SCAN+rVV10 of a compound of Sb, Te, Hg or Tl can be too wide as well as too narrow."], "structure": {"cell": {"a": 7.007, "b": 3.888, "c": 9.657, "beta": 89.94}, "sites": [["Sc", "2e", 0.0688, 0.25, 0.326], ["Sb", "2e", 0.4195, 0.25, 0.7017], ["Se", "2e", 0.0876, 0.25, 0.8323], ["Se", "2e", 0.397, 0.25, 0.1587], ["Se", "2e", 0.7772, 0.25, 0.5095]], "relaxed_in": "r²SCAN+rVV10", "starting_structure": "a calculated one from the Alexandria database"}, "values": {"host_band_gap_eV": 1.24, "stable_charges": [0], "transition_levels": []}, "ground_state": {"method": "r²SCAN+rVV10", "program": "our DFT code", "energy_above_hull_meV_per_atom": 27, "magnetic_order": "none"}, "notes_on_the_results": {"notes": ["VASP then ran DD-RSH-CAM on one of the defect's structures and on the perfect cell, with the atoms held. Those are the states that were stable in r²SCAN or might become so, with any other spin that lay lowest in PBEsol but that neither of the two could hold, and the hybrid hasn't tested any other charge. The valence-band top is the perfect cell's highest level, moved by r²SCAN's step from its k-point to the true top, and the gap of 1.2 eV is DD-RSH-CAM's by our DFT code. These values leave out spin–orbit coupling, which narrows the ground state's gap by 0.04 eV. DD-RSH-CAM's share of exact exchange falls from 100% at short range to 10% at long range, which is the inverse of the crystal's electronic permittivity, and is half way between at 0.4 Å.", "The defect is neutral at every Fermi level, with no level found in the gap. No positive state was found to be stable in the gap. No negative state was found to be stable in the gap.", "Counting from the valence-band top, the study from r²SCAN+rVV10's energies, in HSE06's gap of 1.1 eV, has no level in the gap.", "At a charge of 0, it has 6 Se at 2.62 to 2.89 Å, where Sb had 6 Se at 2.64 to 3.14 Å."]}, "run_times": {"this_property": ["Our DFT code, r²SCAN DFPT permittivity and Born charges with their ground state (10 atoms, 96 k-points, further k-points of its own for the field's response): 43 s on 16 vCPUs (AMD EPYC).", "Our DFT code, RPA@r²SCAN dielectric matrix at one q-point with its ground state (10 atoms, 2 k-points, 1,098 empty bands, 150 eV screening cutoff): 21 s on 16 vCPUs (AMD EPYC).", "Our DFT code, DD-RSH-CAM single point (10 atoms, 72 k-points): 3.6 min on 16 vCPUs (AMD EPYC).", "Our DFT code, DD-RSH-CAM's screened stand-in single point with band energies (10 atoms, 72 k-points, bands at 2 k-points): 3.4 min on 16 vCPUs (AMD EPYC).", "Our DFT code, r²SCAN single point, 2 runs (10 atoms): 7 s (36 k-points) and 13 s (144 k-points) on 4 vCPUs (AMD EPYC).", "Our DFT code, r²SCAN single point with band energies (10 atoms, 96 k-points, bands at 139 k-points): 12 s on 16 vCPUs (AMD EPYC).", "Our DFT code, r²SCAN single point with band energies, 2 runs (10 atoms): 13 s (72 k-points, bands at 4 k-points) and 18 s (96 k-points, bands at 40 k-points) on 4 vCPUs (AMD EPYC).", "Our DFT code, HSE06 single point with band energies (10 atoms, 72 k-points, bands at 2 k-points): 2.9 min on 16 vCPUs (AMD EPYC).", "Our DFT code, r²SCAN DFPT Γ-point phonons, permittivity and Born charges with their ground state (10 atoms, 96 k-points, further k-points of its own for the field's response): 82 s on 16 vCPUs (AMD EPYC).", "pydefect, finite-size charge corrections, 14 runs: 2 to 3 s each on 4 vCPUs, summing to 37 s.", "Its runs, timed or not, include those on the perfect crystal, and the semilocal search for the defect's structures."]}}